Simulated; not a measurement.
{"formula": "Ni2TiSn", "space_group": "Fm-3m", "property": "relaxed structure and ground state", "method": {"name": "PBEsol", "program": "dft", "in_general": "The crystal is relaxed with density functional theory in a plane-wave PAW code, using PBEsol, a GGA functional, with spin. DFT starts from a learned potential's guess (PET-MAD or PET-OMat) where that lies near the starting structure, and from the starting structure too where the guess goes far. A few collinear magnetic orders are tried wherever a moment survives, and the relaxation keeps the starting symmetry unless such an order lowers it. All this is at 0 K, for perfectly ordered crystals, without zero-point energy, spin–orbit coupling, a Hubbard U or long-range dispersion forces."}, "values": {"volume_Å3_per_atom": 13.76, "density_g_per_cm3": 8.56, "formation_energy_eV_per_atom": -0.477, "band_gap_eV": 0.0, "magnetic_order": "none"}, "structure": {"cell": {"a": 6.039}, "sites": [["Ni", "8c", 0.25, 0.25, 0.25], ["Ti", "4a", 0, 0, 0], ["Sn", "4b", 0.5, 0.5, 0.5]], "relaxed_in": "PBEsol", "starting_structure": "a measured one from the Crystallography Open Database", "before_relaxation": {"space_group": "Fm-3m", "cell": {"a": 6.089}, "sites": [["Ni", "8c", 0.25, 0.25, 0.25], ["Ti", "4a", 0, 0, 0], ["Sn", "4b", 0.5, 0.5, 0.5]]}}, "measured": ["Measured at an unlisted temperature: a = 6.089 Å (Jeitschko, Metallurgical Transactions 1, 3159, 1970; COD 1538588). The relaxed volume is 2.4% smaller."], "notes_on_the_results": {"notes": ["Relaxed Ni₂TiSn: space group Fm-3m, 4 atoms in the primitive cell, 13.76 Å³ per atom, 8.56 g/cm³", "Neighbours: Ni has 4 Ti at 2.61 Å, 4 Sn at 2.61 Å and 6 Ni at 3.02 Å. Ti has 8 Ni at 2.61 Å and 6 Sn at 3.02 Å. Sn has 8 Ni at 2.61 Å and 6 Ti at 3.02 Å.", "Formation energy: −0.477 eV per atom, from ferromagnetic fcc Ni (space group Fm-3m), ω-Ti (space group P6/mmm; PBEsol puts this form 14 meV per atom lower than hcp Ti) and white Sn (space group I4_1/amd; PBEsol puts this form 26 meV per atom lower than grey Sn).", "Magnetism: no moments. No lower state came from starting with parallel or opposed spins.", "Band gap (PBEsol): none, so it is a metal. The density of states at the Fermi level, averaged over about 0.1 eV, is 0.62 per eV per atom."]}, "run_times": {"this_calculation": ["PBEsol single point, 7 runs: from 3 s (4 atoms, 8×8×8 k-mesh, light settings) to 7 s (8 atoms, 256 k-points, spin-polarised, light settings) on 4 vCPUs, summing to 32 s.", "PBEsol relaxation, 2 runs (4 atoms): 6 s (9×9×9 k-mesh, 5 steps) and 8 s (16×16×16 k-mesh, 4 steps) on 4 vCPUs.", "PBEsol single point with band energies (4 atoms, 9×9×9 k-mesh, bands at 132 k-points): 6 s on 4 vCPUs (Intel Xeon).", "Together these used 3.5 vCPU-minutes."]}}